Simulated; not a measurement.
{"fragment": "CFC(O)O", "formula": "C2O2F", "face": "Ir(111)", "about": "Part of a network of reactions for the thermal atomic layer deposition of Ir on itself. The slab was cut from the crystal at rev-vdW-DF2's lattice (a = 3.859 Å), and is 11.1 Å thick, with its lowest 67% of atoms held. In rev-vdW-DF2's tests of this slab with Cl, CO and an adatom, a finer k-mesh than the energies' moved an energy of adsorption by up to 0.02 eV (1.0%), a wider cell (where the site was the same) by 0.05 eV (2.3%), and more held layers by 0.06 eV (2.9%), where the percentages are of those energies' mean size.", "method": "Plane-wave PAW DFT. rev-vdW-DF2 made the structures and vibrations, from starts that learned potentials proposed, and r²SCAN+rVV10, optB88-vdW and RPBE are single points on those structures. optB88-vdW is close kin to rev-vdW-DF2, so their agreement shows little, and RPBE has no dispersion, so it binds large fragments too weakly. A star marks what is adsorbed. Each fragment is alone in its cell on a clean face, where a film that grows is crowded and rough. Energies are electronic, with no zero-point energy unless they say so. The slab is Ir96, with its lowest 64 atoms held, in a cell of 1.03 nm² by 27.5 Å, with a dipole correction. Its k-mesh is 2×2 shifted for structures and 3×3 shifted for energies, which are extrapolated from a Gaussian smearing of 0.2 eV. Each energy had a search for lower electronic states. rev-vdW-DF2's also tested for a magnet, and the other methods have spin only where it found one. Free molecules and solids were relaxed in rev-vdW-DF2 too, in cells and meshes of their own, and each method has one cutoff for them and the slab. Atoms count as bonded within 1.22 times the sum of their covalent radii plus 0.1 Å, and hollows of different stacking aren't told apart. Wavenumbers are with the slab held still, so by the reduced mass the stretch of a bond to one of its atoms is too low, by up to about half where that atom is much the lighter.", "search": "The learned potential PET-MAD relaxed 112 starts, which were made by docking it at random sites. It then tried 96 changes to the lowest. Another learned potential relaxed 144 more starts. DFT relaxed 3 of the proposed structures.", "known_errors": ["Against 9 binding energies of H, O and small molecules on Ru, Rh and Ir, derived from measurements, the mean absolute error was 0.33 eV (29% of the mean size) in rev-vdW-DF2, 0.49 (43%) in r²SCAN+rVV10, 0.33 (29%) in optB88-vdW and 0.29 (25%) in RPBE. In rev-vdW-DF2, all of them were too strong. RPBE's error is mostly that of NH₃ and two alkanes, which it binds too weakly or not at all. In rev-vdW-DF2, 7 differences between them of over 0.2 eV (0.61 on average) were 25% off, and 100% had the right sign. So rev-vdW-DF2 missed our pass mark (0.2 eV and 25%, with differences under 50% off and 85% right in sign). Trends between faces are barely tested. No measured case had a halogen, a precursor or a large ligand, or was on Mo or a compound.", "A random 75 early fragments were searched again, about three times as hard and from another seed. In rev-vdW-DF2 that found a state over 0.1 eV lower (3% of a mean formation energy) in 6 of them, by at most 0.8 eV. The larger ones among them had had about 50 to 65 starts on PET-MAD, where later ones have 112."], "first_starts_that_became_something_else_on_PET-MAD": {"CO2* + CF*": 1}, "formation_energy_eV": {"reaction": "2 H2O(g) + 2 CH4(g) + HF(g) → CFC(O)O* + 6.5 H2(g)", "rev-vdW-DF2": 3.68, "r²SCAN+rVV10": 3.92, "optB88-vdW": 3.57, "RPBE": 4.95, "range": "1.38 eV, 34% of their mean size (0.35 eV without RPBE)", "signs": "agree"}, "in_rev-vdW-DF2": {"bonded": "O to 1 Ir; C to 2 Ir", "bonds_to_the_slab_Å": {"O1–Ir(s)": [2.01], "C4–Ir(s)": [2.07, 2.08]}, "own_bonds_Å": {"O1–C2": 1.33, "C2–O3": 1.21, "C2–C4": 1.53, "C4–F5": 1.39}, "bader_charge_e": -0.75, "bader_charges_e": {"O1": -0.98, "C2": 1.6, "O3": -1.04, "C4": 0.28, "F5": -0.61}, "work_function_eV": {"clean": 5.75, "with_it": 6.65}, "d_band_centre_of_the_bonded_atoms_when_clean_eV": -2.13, "largest_move_of_a_slab_atom_Å": 0.11, "wavenumbers_cm-1": "62 119 156 165 278 320 341 412 530 691 725 892 965 1086 1692", "poses_and_their_eV_above_it_on_the_structures_mesh": [["O to 1 Ir; C to 2 Ir", 0.0], ["O to 1 Ir; C to 1 Ir", 0.38], ["O to 1 Ir (×2); C to 1 Ir", 0.6]], "structure_Å": "O1 0.00 0.00 2.06; C2 0.00 -1.20 2.65; O3 -0.01 -1.35 3.84; C4 0.00 -2.39 1.68; F5 -0.01 -3.55 2.42; Ir(s) -0.01 0.09 0.06; Ir(s) -1.36 -2.33 0.11; Ir(s) 1.36 -2.34 0.11"}, "run_times": ["a search for a fragment's poses with the learned potential PET-MAD (101 atoms): 808 s on 16 vCPUs (AMD EPYC).", "relaxations with a learned potential, and not DFT (101 atoms): 20 s on one shared H100.", "rev-vdW-DF2 relaxation of a slab, 4 runs (96 to 101 atoms): 58 to 481 s each on 16 vCPUs (AMD EPYC, Intel Xeon).", "rev-vdW-DF2 single point on a slab, with a search for lower electronic states, 3 runs (96 to 101 atoms): 30 to 457 s each on 16 vCPUs (AMD EPYC).", "r²SCAN+rVV10 single point on a slab, with a search for lower electronic states, 2 runs (96 to 101 atoms): 206 to 305 s each on 16 vCPUs (AMD EPYC).", "optB88-vdW single point on a slab, with a search for lower electronic states, 2 runs (96 to 101 atoms): 52 to 84 s each on 16 vCPUs (AMD EPYC).", "RPBE single point on a slab, with a search for lower electronic states, 2 runs (96 to 101 atoms): 39 to 88 s each on 16 vCPUs (AMD EPYC).", "rev-vdW-DF2 force constants of an adsorbate by finite differences in the DFT code (101 atoms): 904 s on 16 vCPUs (AMD EPYC)."]}